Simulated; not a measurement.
{"formula": "BaIn4", "space_group": "I4/mmm", "property": "Seebeck coefficient against doping and temperature", "of": {"carriers": "electrons"}, "method": {"name": "Boltzmann equation at a constant relaxation time, on HSE06's bands with spin–orbit coupling, as our own script fitted them to its levels and r²SCAN's", "program": "The DFT code and BoltzTraP2 26.3.1", "known_error": "In our tests on five undoped semimetals at 300 K, it had the wrong sign in two, and missed the measured coefficients by 8 to 79 μV/K, while it gave another, Fe₂VAl, a false gap of about 1 eV. In later tests with the DFT code on ScAs and WSi₂, whose bands overlap by over 1 eV, it had the right signs, and missed their small coefficients by up to 7 μV/K. Our only test on a doped crystal whose bands overlap by over 0.1 eV in r²SCAN was Cu₃SbSe₄, which is really a semiconductor, and there it missed measured coefficients by up to 370 μV/K."}, "notes": ["Each mass is that of one parabolic band with as many electrons and the same conductivity or Seebeck coefficient. Those are of the electrons alone, and count the undoped crystal's own among them.", "The values without an axis are for grains of all orientations side by side.", "While one sign of carrier conducts, the coefficient depends on how the relaxation time changes with energy, and not on its length. The second set of values has scattering in proportion to the density of states, which in doped crystals missed measurements by more, nearly always falling short, and sometimes had the wrong sign. Among undoped semimetals it had the measured sign in CoSi, NbP, NbAs, TaAs and ScAs, but on r²SCAN's bands not in Fe₂VAl.", "Doping only moves the Fermi level in the static crystal's bands, which is crude at 10²¹ per cm³. Phonon drag and polarons are left out, and whether the crystal can be so doped or so heated isn't calculated."], "caution": "Some of these results are doubtful; see the notes after them.", "values": {"seebeck_coefficient_microvolt_per_K": null}, "structure": {"cell": {"a": 5.006, "c": 12.103}, "sites": [["Ba", "2a", 0, 0, 0], ["In", "4d", 0, 0.5, 0.25], ["In", "4e", 0, 0, 0.3828]], "relaxed_in": "r²SCAN", "starting_structure": "a calculated one from the Materials Project"}, "ground_state": {"method": "r²SCAN", "program": "dft", "energy_above_hull_meV_per_atom": 0, "magnetic_order": "none"}, "notes_on_the_results": {"notes": ["The interpolation misses further points by about 30 meV, which is more than our check allows. So the figures are only a guide, and aren't counted as this crystal's values.", "The bands are r²SCAN's, corrected by a fit to HSE06's own levels at 66 k-points. Near the edges the fit misses a point that is left out of it by about 15 meV, on average.", "The bands have an overlap of 1.15 eV, against an overlap of 1.09 eV in r²SCAN with spin–orbit coupling. A narrow gap or an overlap can change much with the method, and these results with it.", "Within 0.3 eV of their bottom, the conduction bands have minima at a point near k = (0.12, 0.12, 0.05) (8 valleys). Here k is in the reciprocal axes of the conventional cell. Near the conduction band's bottom the fit misses one of HSE06's own levels by 26 meV, so a valley there may be only the fit's, and the electrons' masses and coefficients may be well off. Valleys with a barrier of under 15 meV between them count as one.", "BoltzTraP2 interpolated the bands from 696 k-points that symmetry leaves distinct, and misses further points in and around the overlap by about 30 meV.", "If the real crystal has a gap, even HSE06 may leave it too narrow or closed, since the structure was relaxed without one, which can move the bonds that set it.", "The undoped crystal's own electrons and holes change the coefficient by 10 μV/K or more up to 10²⁰ per cm³ at 300 K, up to 10²¹ at 600 K and up to 10²¹ at 900 K, and the second set's often at heavier doping and lower temperature too. Those values, of which some even have their sign reversed, hang on the overlap, and on giving electrons and holes the same relaxation time.", "The undoped values hang on the overlap, and the coefficient above all on the assumption that electrons and holes have the same relaxation time. At 300 and 600 K the two sets disagree even in its sign, so the bands alone don't settle it.", "The highest power factor is sought among the dopings of 10¹⁷ to 10²¹ per cm³ that give the coefficient the carriers' own sign, and leave the Fermi level within 0.5 eV of the overlap. At 600 and 900 K it is still rising at one of those limits. At 300, 600 and 900 K its coefficient is under 100 μV/K in size, so the carriers' own conduction of heat would leave a poor thermoelectric.", "The remaining notes are on the crystal's structure and ground state.", "Learned potentials relaxed some other structures of this formula and put them higher, and DFT didn't calculate them, so one may still be lower."]}, "run_times": {"this_property": ["r²SCAN+SOC single point with band energies, 9 runs (5 atoms, 400 k-points): from 8 s (bands at 12 k-points) to 40 s (bands at 132 k-points) on 16 vCPUs, summing to 2.7 min.", "Gaussian-process model of a hybrid's correction to the bands, 5 runs: 1 to 2 s each on 4 vCPUs, summing to 9 s.", "HSE06+SOC single point with band energies, 4 runs (5 atoms, 75 k-points, light settings): from 5.4 min (bands at 12 k-points) to 8.4 min (bands at 18 k-points) on 16 vCPUs (AMD EPYC), summing to 25 min.", "BoltzTraP2, band interpolation and Boltzmann transport (5 atoms, 7 bands, 696 irreducible k-points): 18 s on 4 vCPUs (Intel Xeon).", "BoltzTraP2, band interpolation and search for valleys (5 atoms, 7 bands, 696 irreducible k-points): 15 s on 4 vCPUs (Intel Xeon).", "Together these used 7.4 vCPU-hours."]}}